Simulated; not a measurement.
{"formula": "C11H12O4", "space_group": "P-1", "property": "band gap", "method": {"name": "HSE06, without phonons or spin–orbit coupling, but for the values that name the coupling", "program": "dft", "known_error": "In our tests on crystals of molecules or rare-gas atoms, HSE06's gap was 2 to 4.6 eV narrower than our G₀W₀'s and 3.8 narrower than one measured band gap, though 0.3 above one edge of absorption."}, "notes": ["HSE06's band edges were sought on its k-mesh, at points where the ground state's bands lie at or near their edges, and where its own levels pointed to a narrower gap. So a place that symmetry doesn't fix is usually taken from those bands, and is only rough.", "Coordinates of k are in the reciprocal axes of the conventional cell."], "structure": {"cell": {"a": 6.976, "b": 8.749, "c": 9.176, "alpha": 110.34, "beta": 102.66, "gamma": 107.22}, "sites": [["C", "2i", 0.0458, 0.4438, 0.1997], ["C", "2i", 0.0623, 0.7967, 0.0875], ["C", "2i", 0.1168, 0.6753, 0.9586], ["C", "2i", 0.2107, 0.4527, 0.7101], ["C", "2i", 0.2307, 0.3271, 0.5632], ["C", "2i", 0.2651, 0.9421, 0.2315], ["C", "2i", 0.3186, 0.674, 0.9886], ["C", "2i", 0.3671, 0.5615, 0.8612], ["C", "2i", 0.3826, 0.8304, 0.6757], ["C", "2i", 0.3892, 0.0966, 0.2], ["C", "2i", 0.4403, 0.8805, 0.2798], ["H", "2i", 0.0303, 0.1436, 0.969], ["H", "2i", 0.0453, 0.2797, 0.8683], ["H", "2i", 0.1239, 0.1901, 0.5291], ["H", "2i", 0.1836, 0.3552, 0.4567], ["H", "2i", 0.2279, 0.9943, 0.3436], ["H", "2i", 0.2589, 0.8036, 0.7296], ["H", "2i", 0.3237, 0.1977, 0.22], ["H", "2i", 0.3446, 0.7106, 0.5639], ["H", "2i", 0.3965, 0.3413, 0.5908], ["H", "2i", 0.3843, 0.0463, 0.0714], ["H", "2i", 0.4107, 0.7977, 0.3446], ["H", "2i", 0.5271, 0.5645, 0.883], ["O", "2i", 0.0098, 0.4482, 0.6799], ["O", "2i", 0.2336, 0.4624, 0.2437], ["O", "2i", 0.3734, 0.9679, 0.6227], ["O", "2i", 0.4819, 0.7777, 0.1341]], "relaxed_in": "r²SCAN+rVV10", "starting_structure": "a measured one from the Crystallography Open Database"}, "values": {"band_gap_eV": 4.24, "gap_type": "indirect", "valence_top_at": "zone-boundary point k = (0, 0, 0.5)", "conduction_bottom_at": "Γ", "least_direct_gap_eV": 4.3, "least_direct_gap_at": "near k = (0.08, −0.35, 0.37)", "band_gap_with_spin_orbit_eV": 4.24}, "ground_state": {"method": "r²SCAN+rVV10", "program": "dft", "energy_above_hull_meV_per_atom": 205, "band_gap_eV": 3.45, "magnetic_order": "none"}, "notes_on_the_results": {"notes": ["Spin–orbit coupling doesn't change the gap in r²SCAN on this structure, and so is taken not to change HSE06's."]}, "run_times": {"this_property": ["HSE06 single point with band energies (54 atoms, 12 k-points, bands at 5 k-points): 15 s on 16 vCPUs (AMD EPYC).", "r²SCAN single point, 2 runs (54 atoms): 10 s (36 k-points) and 31 s (96 k-points) on 16 vCPUs (Intel Xeon).", "r²SCAN single point with band energies, 3 runs (54 atoms, 36 k-points): from 11 s (bands at 15 k-points) to 36 s (bands at 92 k-points) on 16 vCPUs (Intel Xeon), summing to 70 s.", "r²SCAN+SOC single point with band energies (54 atoms, 36 k-points, with a search for the band edges over many further k-points): 32 s on 16 vCPUs (Intel Xeon).", "Together these used 42 vCPU-minutes.", "Of these, the runs added for a study of the band edges with spin–orbit coupling (methods run: r²SCAN, r²SCAN+SOC) used 38 vCPU-minutes.", "A calculation may also rest on runs that weren't added for it."]}}